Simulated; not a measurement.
{"formula": "Na2BiInTe4", "space_group": "P2/m", "property": "refractive index and optical absorption", "method": {"name": "r²SCAN+rVV10 by independent particles, moved to HSE06's gap, without excitons, local fields, phonons or spin–orbit coupling", "program": "dft", "known_error": "In our tests on 54 crystals with direct gaps over 1.2 eV, it missed the refractive index measured below the gap by 3% on average, while Abbe numbers were about a quarter too high, and absorption near the edge was often only half the measured."}, "notes": ["If p, d or f levels of Bi and Te form a band edge, spin–orbit coupling mixes them, which can brighten a weak or forbidden transition, though not one that parity forbids, and can shrink the spread between polarisations.", "Coordinates of k are in the reciprocal axes of the conventional cell.", "The remaining notes are on the crystal's structure and ground state.", "Without spin–orbit coupling, the gap in r²SCAN+rVV10 of a compound of Pb, Bi or Po can be far wider than the real one, as it is in PbTe and Bi₂Te₃."], "caution": "Some of these results are doubtful; see the notes after them.", "structure": {"cell": {"a": 7.561, "b": 4.365, "c": 7.93, "beta": 108.44}, "sites": [["Na", "1a", 0, 0, 0], ["Na", "1e", 0.5, 0.5, 0], ["Bi", "1f", 0, 0.5, 0.5], ["In", "1g", 0.5, 0, 0.5], ["Te", "2m", 0.2557, 0, 0.7363], ["Te", "2n", 0.2689, 0.5, 0.2722]], "relaxed_in": "r²SCAN+rVV10", "starting_structure": "a calculated one from the Alexandria database"}, "values": {"refractive_index_at_long_wavelengths": 3.37, "electronic_permittivity": 11.3, "refractive_index_at_589_nm": 3.83, "refractive_index_at_589_nm_by_polarisation": {"nearly perpendicular to the bc plane": 3.61, "at 7° from c": 3.71, "along b": 4.29}, "birefringence_at_long_wavelengths": 0.387, "birefringence_at_589_nm": 0.68, "abbe_number": null, "onset_of_direct_absorption_at_1_per_μm_eV": 1.56, "onset_above_band_gap_eV": 1.02, "onset_of_direct_absorption_at_10_per_μm_eV": 1.89, "direct_absorption_at_589_nm_per_μm": 34, "efficiency_of_an_ideal_solar_cell_0.5_μm_thick_by_direct_absorption_percent": 7.5}, "ground_state": {"method": "r²SCAN+rVV10", "program": "dft", "energy_above_hull_meV_per_atom": 22, "magnetic_order": "none"}, "notes_on_the_results": {"notes": ["Every transition is moved up by 0.26 eV, which makes the least direct gap 0.97 eV, as in HSE06. The band gap in HSE06 is 0.55 eV, and without phonons nothing is absorbed between the two.", "The transition across r²SCAN+rVV10's least direct gap, at the zone-boundary point k = (0.5, 0.5, −0.5), is forbidden or nearly so: its Kane energy 2|p|²/m is under 0.01 eV. The first transition at that point whose mean Kane energy is 1 eV or more lies 1.55 eV higher.", "Direct absorption that is under 1 per μm, but can still matter in a thick piece, begins at the least direct gap of 0.97 eV.", "Some polarisation reaches 1 per μm at 1.50 eV, and at 1.63 eV all of them do, a spread of 0.13 eV. The first polarisation lies along b and the last at 7° from c, 90° apart.", "Up to 8 eV, the mean ε₂, smoothed by 0.1 eV, has peaks of 9.2 at 2.1 eV, 23 at 3.4 eV and 4.9 at 6.8 eV.", "Light of 589 nm lies above the direct gap, so the index there is the real part of a complex one, which we haven't tested and which can change fast with the wavelength. The mean index rises by 0.0916 from 656 to 486 nm, for an Abbe number of 30.3, which doesn't count, since the crystal absorbs at or near those wavelengths.", "Sunlight (AM1.5G) offers 65.0 mA/cm² above the band gap of 0.55 eV, of which a film 500 nm thick on a mirror, with no reflection at its front, absorbs 31.0 by direct transitions. With only the radiative loss of a perfect absorber with that gap, a film's efficiency would be 7.5%. With so indirect a gap a real film also absorbs with a phonon's help, as silicon does, and could be far more efficient.", "Spin–orbit coupling, which is left out, narrows the least direct gap by 0.19 eV, and may move the onsets by as much. A solar cell's efficiency could be far from this one.", "The onsets share the error of HSE06's gap. In our tests on 27 semiconductors to which it gave under 1 eV, HSE06 missed the measured gap by 0.2 eV on average."]}, "run_times": {"this_property": ["HSE06 single point with band energies (8 atoms, 54 k-points, bands at 7 k-points): 26 s on 16 vCPUs (Intel Xeon).", "r²SCAN+rVV10 single point with independent-particle optics (8 atoms, 140 k-points, 70-point k-mesh for the optics, 99 bands, k·p interpolation between the k-points): 93 s on 4 vCPUs (Intel Xeon).", "r²SCAN+rVV10 single point with independent-particle optics (8 atoms, 140 k-points, 1 k-point for the optics, 14 empty bands): 47 s on 4 vCPUs (Intel Xeon).", "Together these used 16 vCPU-minutes."]}}